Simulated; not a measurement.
{"formula": "BiSbTe3", "space_group": "P2/m", "property": "infrared spectrum", "method": {"name": "r²SCAN+rVV10, from the harmonic vibrations at Γ and the Born charges, with the response to a field in r²SCAN", "program": "dft", "known_error": "In our tests of r²SCAN on 200 measured infrared and Raman lines of 41 crystals, half of the frequencies were within 1.6% and nine in ten within 7%, soft ones worst, but no intensity was compared with a measurement."}, "notes": ["By symmetry, the optical modes are 8Ag + 4Bg, seen in Raman spectra alone; and 5Au + 10Bu, seen in infrared spectra alone.", "The lines are at their harmonic, transverse frequencies. Stability away from Γ wasn't calculated. Intensities are areas, averaged over directions and for a mole of the formula as it's written. A relative one has the largest as 100, and is null where symmetry forbids the line. Brackets give the direction of the field that is absorbed. Only the main shares of the kinetic energy are given. A line with no motion named may still stretch bonds.", "The remaining notes are on the crystal's structure and ground state.", "The ground state's two gaps alone don't show whether spin–orbit coupling has inverted the bands.", "Without spin–orbit coupling, the gap in r²SCAN+rVV10 of a compound of Pb, Bi or Po can be far wider than the real one, as it is in PbTe and Bi₂Te₃.", "With spin–orbit coupling a gap in r²SCAN+rVV10 is usually too narrow, unless the bands are inverted, so it needn't be nearer the real one than the gap without."], "caution": "Some of these results are doubtful; see the notes after them.", "values": {"infrared_active_lines": 15, "strongest_line_cm-1": 63, "its_intensity_km_per_mol": 1432, "total_intensity_km_per_mol": 3323, "highest_polar_longitudinal_frequency_cm-1": 155, "lines": [{"frequency_cm-1": 35, "symmetry": "Bu (⊥ b)", "relative_intensity": 2, "raman_active": false, "kinetic_energy": "Bi 41%, Sb 39%, Te 21%"}, {"frequency_cm-1": 42, "symmetry": "Bg", "relative_intensity": null, "raman_active": true, "kinetic_energy": "Bi 54%, Te 31%, Sb 16%"}, {"frequency_cm-1": 42, "symmetry": "Ag", "relative_intensity": null, "raman_active": true, "kinetic_energy": "Bi 45%, Te 33%, Sb 22%"}, {"frequency_cm-1": 44, "symmetry": "Au (∥ b)", "relative_intensity": 1, "raman_active": false, "kinetic_energy": "Bi 41%, Te 34%, Sb 25%"}, {"frequency_cm-1": 54, "symmetry": "Bu (⊥ b)", "relative_intensity": 40, "raman_active": false, "kinetic_energy": "Te 55%, Bi 44%"}, {"frequency_cm-1": 55, "symmetry": "Ag", "relative_intensity": null, "raman_active": true, "kinetic_energy": "Bi 53%, Te 29%, Sb 18%"}, {"frequency_cm-1": 56, "symmetry": "Bg", "relative_intensity": null, "raman_active": true, "kinetic_energy": "Te 45%, Sb 39%, Bi 17%"}, {"frequency_cm-1": 63, "symmetry": "Au (∥ b)", "relative_intensity": 100, "raman_active": false, "kinetic_energy": "Sb 54%, Te 41%", "motion": "stretches Sb–Te"}, {"frequency_cm-1": 65, "symmetry": "Ag", "relative_intensity": null, "raman_active": true, "kinetic_energy": "Te 58%, Sb 28%"}, {"frequency_cm-1": 72, "symmetry": "Bu (⊥ b)", "relative_intensity": 47, "raman_active": false, "kinetic_energy": "Te 55%, Sb 44%", "motion": "stretches Sb–Te and Bi–Te"}, {"frequency_cm-1": 77, "symmetry": "Ag", "relative_intensity": null, "raman_active": true, "kinetic_energy": "Te 63%, Bi 19%, Sb 18%"}, {"frequency_cm-1": 82, "symmetry": "Au (∥ b)", "relative_intensity": 6, "raman_active": false, "kinetic_energy": "Te 76%, Bi 22%", "motion": "stretches Bi–Te"}, {"frequency_cm-1": 83, "symmetry": "Bu (⊥ b)", "relative_intensity": 11, "raman_active": false, "kinetic_energy": "Te 86%", "motion": "stretches Bi–Te"}, {"frequency_cm-1": 95, "symmetry": "Bg", "relative_intensity": null, "raman_active": true, "kinetic_energy": "Te 60%, Sb 21%, Bi 19%", "motion": "stretches Bi–Te and Sb–Te"}, {"frequency_cm-1": 100, "symmetry": "Bu (⊥ b)", "relative_intensity": 1, "raman_active": false, "kinetic_energy": "Te 97%", "motion": "stretches Sb–Te"}, {"frequency_cm-1": 101, "symmetry": "Au (∥ b)", "relative_intensity": 1, "raman_active": false, "kinetic_energy": "Te 98%", "motion": "stretches Sb–Te"}, {"frequency_cm-1": 104, "symmetry": "Au (∥ b)", "relative_intensity": 0, "raman_active": false, "kinetic_energy": "Te 98%", "motion": "stretches Bi–Te"}, {"frequency_cm-1": 104, "symmetry": "Bu (⊥ b)", "relative_intensity": 0, "raman_active": false, "kinetic_energy": "Te 99%", "motion": "stretches Bi–Te"}, {"frequency_cm-1": 107, "symmetry": "Bu (⊥ b)", "relative_intensity": 3, "raman_active": false, "kinetic_energy": "Te 92%", "motion": "stretches Sb–Te"}, {"frequency_cm-1": 108, "symmetry": "Ag", "relative_intensity": null, "raman_active": true, "kinetic_energy": "Te 76%", "motion": "stretches Bi–Te"}, {"frequency_cm-1": 111, "symmetry": "Ag", "relative_intensity": null, "raman_active": true, "kinetic_energy": "Te 67%, Bi 18%, Sb 15%", "motion": "stretches Bi–Te and Sb–Te"}, {"frequency_cm-1": 112, "symmetry": "Bg", "relative_intensity": null, "raman_active": true, "kinetic_energy": "Te 64%, Sb 25%", "motion": "stretches Sb–Te and Bi–Te"}, {"frequency_cm-1": 115, "symmetry": "Bu (⊥ b)", "relative_intensity": 5, "raman_active": false, "kinetic_energy": "Te 94%", "motion": "stretches Bi–Te"}, {"frequency_cm-1": 127, "symmetry": "Bu (⊥ b)", "relative_intensity": 2, "raman_active": false, "kinetic_energy": "Te 49%, Sb 30%, Bi 21%", "motion": "stretches Sb–Te and Bi–Te"}, {"frequency_cm-1": 144, "symmetry": "Ag", "relative_intensity": null, "raman_active": true, "kinetic_energy": "Sb 43%, Te 32%, Bi 25%", "motion": "stretches Sb–Te and Bi–Te"}, {"frequency_cm-1": 146, "symmetry": "Bu (⊥ b)", "relative_intensity": 11, "raman_active": false, "kinetic_energy": "Te 46%, Sb 38%, Bi 16%", "motion": "stretches Sb–Te"}, {"frequency_cm-1": 161, "symmetry": "Ag", "relative_intensity": null, "raman_active": true, "kinetic_energy": "Sb 46%, Te 41%", "motion": "stretches Sb–Te"}]}, "structure": {"cell": {"a": 7.521, "b": 4.338, "c": 10.715, "beta": 103.49}, "sites": [["Bi", "2m", 0.3964, 0, 0.1946], ["Sb", "2n", 0.1015, 0.5, 0.8087], ["Te", "1a", 0, 0, 0], ["Te", "1e", 0.5, 0.5, 0], ["Te", "2m", 0.207, 0, 0.6467], ["Te", "2n", 0.2762, 0.5, 0.3593]], "relaxed_in": "r²SCAN+rVV10", "starting_structure": "an ordered model of a disordered alloy, made by putting other elements into a structure from the Materials Project or the Crystallography Open Database and relaxing it with the learned potential PET-OMat"}, "ground_state": {"method": "r²SCAN+rVV10", "program": "dft", "energy_above_hull_meV_per_atom": 0, "magnetic_order": "none"}, "notes_on_the_results": {"notes": ["The Born charges, as means over directions and each element's atoms, are 6.26 for Bi, 6.60 for Sb and −4.29 for Te.", "Spin–orbit coupling more than halves the gap in r²SCAN+rVV10, so these values, which leave it out, may be far off."]}, "run_times": {"this_property": ["r²SCAN+rVV10 finite-difference Γ-point phonons with their ground state (10 atoms, 120 k-points): 2.5 min on 16 vCPUs (AMD EPYC).", "r²SCAN DFPT permittivity and Born charges with their ground state (10 atoms, 120 k-points, further k-points of its own for the field's response): 3.1 min on 16 vCPUs (AMD EPYC).", "Together these used 90 vCPU-minutes."]}}